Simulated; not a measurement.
{"formula": "Mg3In2Sn2", "space_group": "C2/m", "property": "electric field gradients and quadrupole couplings", "method": {"name": "r²SCAN", "program": "dft", "known_error": "In our tests on 74 crystals, 83 quadrupole couplings of various elements lay typically 10% from the measured ones, and within 25% four times in five, though small ones can be far off."}, "notes": ["The gradients are for atoms at rest. Vzz is the tensor's principal value of largest size. A coupling is the size of eQVzz/h, for the isotope's tabulated quadrupole moment Q (Stone, IAEA, INDC(NDS)-0833, 2021). A site's number counts its element's sites in the structure's order.", "Spin–orbit coupling is left out, which can move the gradients at and beside In and Sn. In our tests it moved some heavy elements' by next to nothing, and Bi's in Bi₂Se₃ by over half.", "The remaining notes are on the crystal's structure and ground state.", "r²SCAN puts grey tin, the reference for Sn, about 0.1 eV per atom too far below white tin, the metal (against the real difference in Mehl et al., arXiv:2010.07168). So a metal's formation energy can be about 0.1 eV too high for each Sn atom, as our fit to measured intermetallics also finds, with a wide scatter. That changes its energy above the hull only where elemental Sn is a competing phase."], "caution": "Some of these results are doubtful; see the notes after them.", "values": {"sites": {"Mg1": {"Vzz_1e21_V_per_m2": -0.59, "asymmetry": 0.28, "isotope": "25Mg", "quadrupole_coupling_size_MHz": 2.85, "highest_NQR_line_MHz": 0.842}, "Mg2": {"Vzz_1e21_V_per_m2": 0.4, "asymmetry": 0.87, "isotope": "25Mg", "quadrupole_coupling_size_MHz": 1.94, "highest_NQR_line_MHz": 0.523}, "In": {"Vzz_1e21_V_per_m2": -4.5, "asymmetry": 0.13, "Vzz_axis": "towards a neighbouring Mg", "isotope": "115In", "quadrupole_coupling_size_MHz": 84.0, "highest_NQR_line_MHz": 14.0}, "Sn": {"Vzz_1e21_V_per_m2": 7.19, "asymmetry": 0.01}}}, "structure": {"cell": {"a": 15.374, "b": 4.456, "c": 5.258, "beta": 96.32}, "sites": [["Mg", "2a", 0, 0, 0], ["Mg", "4i", 0.2674, 0, 0.2572], ["In", "4i", 0.0993, 0, 0.5451], ["Sn", "4i", 0.3692, 0, 0.814]], "relaxed_in": "r²SCAN", "starting_structure": "a calculated one from the Alexandria database"}, "ground_state": {"method": "r²SCAN", "program": "dft", "energy_above_hull_meV_per_atom": 87, "magnetic_order": "none"}, "notes_on_the_results": {"notes": ["By Löwdin's projections, In's p orbital along the axis of Vzz holds 0.85 electrons, and the two across it 0.77 each on average. These counts move charge from anions to cations, so they compare only between sites with like neighbours, and to about 0.03 electron. In our tests an imbalance of under 0.2 electron followed the gradient poorly.", "At Mg1, Mg2 and Sn, a coarser mesh of k-points may change the gradient by up to a quarter, or by 0.04 × 10²¹ V/m² where it is small.", "Where the asymmetry is near 1, Vzz's sign and axis say little."]}, "run_times": {"this_property": ["r²SCAN single point with electric field gradients, 2 runs (7 atoms): 14 s (1,152 k-points) and 24 s (2,304 k-points) on 16 vCPUs (AMD EPYC).", "r²SCAN single point (7 atoms, 576 k-points): 10 s on 16 vCPUs (AMD EPYC).", "Together these used 13 vCPU-minutes."]}}